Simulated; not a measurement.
{"formula": "TiCr", "space_group": "P2_1/m", "property": "altermagnetism and spin splitting", "method": {"name": "r²SCAN", "program": "dft", "known_error": "Its classing of a given order agreed with a second analysis for all 137 antiferromagnets in our tests, so it is as sure as the calculated order and structure."}, "notes": ["The remaining notes are on the crystal's structure and ground state.", "r²SCAN puts the magnetic metals Cr, Fe and Co too low in energy beside many of their compounds, so one that has been made can seem unstable, most of all where that element is among its competing phases.", "r²SCAN can give a metal moments that are too large, or that the real one lacks, and can choose the wrong order."], "structure": {"cell": {"a": 5.17, "b": 4.349, "c": 5.383, "beta": 100.73}, "sites": [["Ti", "2e", 0.1165, 0.25, 0.1828], ["Ti", "2e", 0.6626, 0.25, 0.4456], ["Cr", "2e", 0.1496, 0.25, 0.6969], ["Cr", "2e", 0.6092, 0.25, 0.9364]], "relaxed_in": "r²SCAN", "starting_structure": "a calculated one from the Open Quantum Materials Database"}, "values": {"is_altermagnet": false, "largest_spin_moment_within_a_sphere_μB": 2.48}, "ground_state": {"method": "r²SCAN", "program": "dft", "energy_above_hull_meV_per_atom": 76, "magnetic_order": "antiferromagnetic"}, "notes_on_the_results": {"notes": ["In the calculated order, spins are opposed in all of the Cr1–Cr2 pairs at 2.48 Å and in all of the Cr2–Cr2 pairs at 2.60 Å. An element's sites are numbered as they come in the structure. The real crystal's pattern can be another.", "It isn't an altermagnet, since a translation takes one spin's atoms to the other's, which makes the two spins' bands the same at every k-point. None of the orders that were searched is one."]}}